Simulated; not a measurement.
{"formula": "Cr5Al8", "space_group": "R3m", "property": "core-level shift in X-ray photoemission", "of": {"line": "Al 2p", "reference": "aluminium, in space group 225"}, "method": {"name": "r²SCAN without spin–orbit coupling, with a core electron lifted to the Fermi level on one atom in a supercell of 26 atoms, and the valence electrons relaxed (ΔSCF). Our own script subtracts the reference crystal's result", "program": "VASP 6.6.1", "known_error": "Our only tests on magnets were ten lines of Fe, Co, Ni, NiO, Co₃Sn₂S₂, CuBi₂O₄ and VN (to which r²SCAN gives moments), of which divalent Cu's lay 1.5 eV below the measured one, and the others from 0.7 below to 0.4 above, while in ionic oxides without moments most lines were about 1 eV too high."}, "notes": ["The sites of Al are numbered as the structure lists them, and a value without a site is the mean over its atoms.", "A positive shift is a higher binding energy than the reference's. The initial-state part is from the level's depth in the ground state, and the screening part is positive where the hole is screened less well than in the reference. Satellites, vibrations and surfaces are left out.", "The level's depth is from the crystal's own cell, and the screening part from two runs of the supercell with the same settings, with the hole and without. There the hole's atom is a species of its own, and the others may have softer PAW files.", "The reference was calculated at its measured structure.", "The remaining notes are on the crystal's structure and ground state.", "r²SCAN puts the magnetic metals Cr, Fe and Co too low in energy beside many of their compounds, so one that has been made can seem unstable, most of all where that element is among its competing phases.", "r²SCAN can give a metal moments that are too large, or that the real one lacks, and can choose the wrong order.", "r²SCAN's large moments on Cr made several metals' volumes over 5% too large in our tests."], "structure": {"cell": {"a": 13, "c": 7.945}, "sites": [["Cr", "3a", 0, 0, 0], ["Cr", "9b", 0.074, 0.926, 0.7441], ["Cr", "9b", 0.1172, 0.8828, 0.0646], ["Cr", "9b", 0.2186, 0.7814, 0.5845], ["Al", "3a", 0, 0, 0.4977], ["Al", "9b", 0.1169, 0.8831, 0.4292], ["Al", "9b", 0.2157, 0.7843, 0.244], ["Al", "9b", 0.2527, 0.7473, 0.9033], ["Al", "18c", 0.0074, 0.3786, 0.4702]], "relaxed_in": "r²SCAN", "starting_structure": "a measured one from the Crystallography Open Database"}, "values": {"binding_energy_from_the_fermi_level_eV": 72.42, "binding_energy_shift_eV": -0.28, "initial_state_part_eV": -0.43, "screening_part_eV": 0.15, "binding_energy_from_the_fermi_level_by_site_eV": {"Al1": 72.28, "Al2": 72.52, "Al3": 72.41, "Al4": 72.42, "Al5": 72.4}, "binding_energy_shift_by_site_eV": {"Al1": -0.42, "Al2": -0.18, "Al3": -0.29, "Al4": -0.28, "Al5": -0.3}, "initial_state_part_by_site_eV": {"Al1": -0.61, "Al2": -0.3, "Al3": -0.48, "Al4": -0.33, "Al5": -0.48}, "screening_part_by_site_eV": {"Al1": 0.2, "Al2": 0.12, "Al3": 0.19, "Al4": 0.05, "Al5": 0.18}, "counted_from": "the Fermi level", "reference_counted_from": "the Fermi level"}, "ground_state": {"method": "r²SCAN", "program": "our DFT code", "energy_above_hull_meV_per_atom": 165, "magnetic_order": "ferrimagnetic"}, "notes_on_the_results": {"notes": ["The spins were started in the crystal's ferrimagnetic order. The reference, aluminium, is calculated with no moments allowed, so any shift includes what the moments themselves do."]}, "run_times": {"this_property": ["VASP, r²SCAN ground state with its core levels, 2 runs: 12 s (1 atom, 23×23×23 k-mesh) and 38 min (26 atoms, 256 k-points, spin-polarised) on 16 vCPUs (AMD EPYC).", "VASP, r²SCAN ΔSCF core-level binding energy from a ground state and a core-hole run, 6 runs (4×4×4 k-mesh): from 77 s (27 atoms) to 9.8 min (26 atoms, spin-polarised) on 16 vCPUs, summing to 40 min.", "Together these used 21 vCPU-hours.", "Its runs, timed or not, include those on its reference."]}}